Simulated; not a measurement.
{"reaction": "In(Me-amd) + H2O → In(OH) + HMe-amd", "what": "Exchange of Me-amd in (N,N'-dimethylacetamidinato)indium with H2O, in the gas", "ligands": {"Me-amd": "N,N'-dimethylacetamidinato", "OH": "hydroxo"}, "about": "Each species is calculated as one uncharged molecule in vacuum, in its lowest form found, whatever its form in a real solid, liquid or vapour. Molecules are chosen to fill series, and some have never been made.", "series": ["Exchange of Me-amd in M(Me-amd) with H2O, in the gas", "Exchange of X in InX with H2O, in the gas"], "method": {"program": "The DFT code, in Gaussian basis sets, with all electrons and scalar relativity (X2C).", "structures": "Shapes, conformers and spins were searched with the learned potential OrbMol-v2. The lowest few of each spin were then relaxed in PBE0-D3(BJ), which also gave the harmonic vibrations. That used x2c-TZVPPall on C and H, and the energies' basis on other atoms.", "energies": "Single points on those structures, each with a search for lower electronic states, in x2c-TZVPPall (quadruple zeta from K on) with added diffuse functions, and with no counterpoise correction. Open shells are unrestricted, and so is a singlet where that lowers it. Each species has the spin that is lowest in ωB97M-V, which is the main method. ωB97M(2) is a double hybrid.", "CCSD(T)": "On restricted Hartree–Fock orbitals, in x2c-TZVPPall, plus MP2's change on going to x2c-QZVPPall with added diffuse functions. Hf to Hg instead have cc-pwCVTZ-PP and cc-pwCVQZ-PP, with core potentials. The valence is correlated, with any shells just under it, and the rest is frozen. It isn't extrapolated to a complete basis.", "thermal_terms": "An ideal gas at 1 bar, of rigid rotors with PBE0-D3(BJ)'s unscaled harmonic vibrations. The entropy of modes under about 100 cm⁻¹ is damped by Grimme's formula. Only one conformer counts, so entropies and free energies of floppy molecules are rough. All the methods share these terms, and the spin–orbit shift.", "charges_and_bond_orders": "Intrinsic charges and spin populations come from the DFT code's own form of intrinsic atomic orbitals, and bond orders are Wiberg–Mayer indices in similar orbitals.", "spin_orbit_coupling": "Its shift is that of self-consistent two-component PBE0, in a triple-zeta basis with spin–orbit core potentials on heavy atoms. A light degenerate radical has its first-order lowering instead, and a free F, Cl or Br atom has its hydride's shift plus that lowering (an atom's from the DFT code's built-in PBE atom)."}, "check_against_measurements": "This reaction counts as unchecked, as the check had too few cases like it. On 30 measured exchange enthalpies (nearly all the mean, per ligand, of replacing all of a centre's halides, methyls or hydrides with HF or water), ωB97M-V is off by a mean of 5 kJ/mol (11%), and passes the marks that were set beforehand.", "check_of_the_search": "Of 139 random reactions that were searched again, with 2.5 times the effort and other random starts, 0 of 263 species and 2 of 32 saddles came out over 4 kJ/mol lower. The largest fall in a barrier was 41 kJ/mol (13%). The reaction enthalpies moved by a mean of 0.1 kJ/mol (0.04%). That leaves out 1 whose repeat hadn't ended.", "products_less_reactants": {"enthalpy_at_298_K_kJ_per_mol": {"ωB97M-V": 14.1, "PBE0-D3(BJ)": 18.5, "r²SCAN-D4": 17.0, "ωB97M(2)": 16.5, "CCSD(T)": 21.1}, "agreement": "The 5 values agree on its sign. They span 7 kJ/mol, or 50% of ωB97M-V's.", "its_parts_kJ_per_mol": {"ωB97M-V electronic energy": 12.9, "spin–orbit shift": 0.0, "PBE0-D3(BJ) zero-point energy": 4.6, "heating to 298 K": -3.4}, "PBE0-D3(BJ)_entropy_at_298_K_J_per_mol_K": 20, "ωB97M-V_Gibbs_energy_at_1_bar_kJ_per_mol": {"298 K": 8, "500 K": 3, "700 K": -2}, "D3(BJ)_dispersion's_part_of_PBE0's_value_kJ_per_mol": 5.5}, "barrier": {"path": "One step, in the reactant's spin, in which one molecule of the co-reactant binds to the centre, and passes a hydrogen to the leaving ligand's donor atom. No other mechanism was searched, and one may be faster. Any complex of the two reactants isn't calculated here. Where a Lewis acid meets a base such as NH3 or H2O, the barrier from their complex can be higher by 100 kJ/mol or more.", "search": "It's the lowest found in 16 tries with the learned potential OrbMol-v2, refined in PBE0-D3(BJ). It was followed downhill to both sides in PBE0-D3(BJ) too.", "check_against_measurements": "This kind of step is unchecked, as the check had no such case. A check on 9 measured activation energies (of β-hydride elimination from alkyls of B, Al and Ga, and of the decay of SiH4, Si2H6 and GeH4) missed its marks, as only 5 gave a saddle in PBE0. With ωB97M-V added for such saddles, 9 of the same cases give one, and ωB97M-V is off by a mean of 10 kJ/mol (6.3%), and most on Si2H6, whose saddle lies under its products. Its changes between like molecules are 83% off, and too few are clear for a verdict.", "notes": ["The saddle lies below the separate reactants, which first bind to each other.", "In enthalpy the saddle lies below the separate products, so parting those takes more than this barrier."], "from_the_separate_reactants_to_the_saddle_without_tunnelling": {"enthalpy_at_298_K_kJ_per_mol": {"ωB97M-V": -24.0, "PBE0-D3(BJ)": -29.4, "r²SCAN-D4": -33.6, "ωB97M(2)": -22.1, "CCSD(T)": -21.1}, "agreement": "The 5 values agree on its sign. They span 13 kJ/mol, or 52% of ωB97M-V's.", "its_parts_kJ_per_mol": {"ωB97M-V electronic energy": -25.4, "spin–orbit shift": 0.1, "PBE0-D3(BJ) zero-point energy": 8.0, "heating to 298 K": -6.7}, "PBE0-D3(BJ)_entropy_at_298_K_J_per_mol_K": -157, "ωB97M-V_Gibbs_energy_at_1_bar_kJ_per_mol": {"298 K": 23, "500 K": 54, "700 K": 86}, "D3(BJ)_dispersion's_part_of_PBE0's_value_kJ_per_mol": -8.7}, "saddle_in_PBE0-D3(BJ)": {"imaginary_wavenumber_cm⁻¹": 62, "breaking": [{"bond": "O–H", "length_Å": 1.037, "order": 0.61}, {"bond": "In–N", "length_Å": 3.003, "order": 0.09}], "forming": [{"bond": "N–H", "length_Å": 1.57, "order": 0.22}, {"bond": "In–O", "length_Å": 2.429, "order": 0.3}], "moving_hydrogen's_intrinsic_charge_e": 0.36, "centre's_intrinsic_charge_e": 0.44, "atoms_Å": "In 0.000 0.000 0.000; C -3.148 2.960 -0.466; N -2.418 1.720 -0.461; C -2.962 0.616 -0.003; C -4.392 0.533 0.453; N -2.195 -0.471 0.060; C -2.748 -1.738 0.457; H -3.488 3.267 0.531; H -2.492 3.752 -0.831; H -4.026 2.947 -1.125; H -4.440 0.235 1.502; H -4.919 1.475 0.335; H -4.919 -0.234 -0.118; H -3.220 -1.721 1.448; H -1.947 -2.480 0.502; H -3.493 -2.119 -0.253; O -0.567 1.032 -2.124; H -1.346 1.437 -1.572; H -0.001 1.755 -2.399"}}, "rates": {"method": "Transition-state theory for this one path, with no tunnelling or recrossing, for a free precursor molecule in 100 Pa of the co-reactant. It's capped where the step or its reverse would outrun the collisions of hard spheres 5 Å across. Where the two bind by over about 90 kJ/mol, most of the precursor can be held as their complex, and reacts more slowly than this. It's the forward rate alone, in the high-pressure limit, so a small molecule at a reactor's pressure can be far slower, and a surface far faster. The rates aren't checked against measurements, and an error of 10 kJ/mol changes one 8-fold at 300 °C. The methods share their entropies, whose error can be tenfold too, and isn't in the spread.", "200 °C": {"log10_of_the_rate_per_s": {"ωB97M-V": 4.4, "PBE0-D3(BJ)": 5.0, "r²SCAN-D4": 5.5, "ωB97M(2)": 4.2, "CCSD(T)": 4.1}, "spread_across_methods_in_powers_of_ten": 1.4, "in_ωB97M-V": {"set_by": "the saddle", "ΔH_kJ_per_mol": -25, "log10_of_the_prefactor_of_exp(−ΔH/RT)_per_s": 1.7}}, "300 °C": {"log10_of_the_rate_per_s": {"ωB97M-V": 4.1, "PBE0-D3(BJ)": 4.6, "r²SCAN-D4": 4.9, "ωB97M(2)": 3.9, "CCSD(T)": 3.8}, "spread_across_methods_in_powers_of_ten": 1.1, "in_ωB97M-V": {"set_by": "the saddle", "ΔH_kJ_per_mol": -25, "log10_of_the_prefactor_of_exp(−ΔH/RT)_per_s": 1.8}}, "400 °C": {"log10_of_the_rate_per_s": {"ωB97M-V": 3.8, "PBE0-D3(BJ)": 4.2, "r²SCAN-D4": 4.6, "ωB97M(2)": 3.7, "CCSD(T)": 3.6}, "spread_across_methods_in_powers_of_ten": 1.0, "in_ωB97M-V": {"set_by": "the saddle", "ΔH_kJ_per_mol": -24, "log10_of_the_prefactor_of_exp(−ΔH/RT)_per_s": 1.9}}}, "species": [{"species": "In(Me-amd)", "name": "(N,N'-dimethylacetamidinato)indium", "formula": "C4H9InN2", "spin": "singlet", "spins_tried": ["singlet", "triplet"], "starts_relaxed": {"by the learned potential": 30, "by DFT, until clearly higher": 2}, "in_PBE0-D3(BJ)": {"bonds_to_the_centre": [{"ligand": "Me-amd", "count": 1, "binds": "by 2 of its 2 possible donor atoms", "distances_Å": {"In–N": [2.311, 2.317]}, "sum_of_those_bonds'_orders": 0.95, "ligand's_intrinsic_charge_e": -0.39}], "angles_degrees": {"N–In–N": [58]}, "centre's_charge_e": {"intrinsic": 0.39, "Bader": 0.65}, "dipole_moment_D": 1.99, "highest_filled_level_eV": -5.61, "orbital_gap_eV": 4.47, "zero_point_energy_kJ_per_mol": 340.9, "entropy_at_298_K_J_per_mol_K": 408, "strongest_harmonic_infrared_bands_[cm⁻¹,km/mol]": [[1249, 124], [1433, 148], [1543, 60], [1588, 385], [2980, 261]], "atoms_Å": "In 0.000 0.000 0.000; C -2.666 2.368 -0.194; N -2.041 1.097 0.030; C -2.713 0.020 0.395; C -4.195 -0.002 0.619; N -1.974 -1.066 0.555; C -2.547 -2.319 0.950; H -3.158 2.772 0.700; H -1.901 3.090 -0.486; H -3.409 2.350 -1.002; H -4.413 -0.322 1.641; H -4.653 0.969 0.451; H -4.661 -0.731 -0.047; H -3.036 -2.280 1.933; H -1.756 -3.068 1.017; H -3.288 -2.700 0.234"}}, {"species": "H2O", "name": "water", "formula": "H2O", "smiles": "O", "spin": "singlet"}, {"species": "In(OH)", "name": "hydroxoindium", "formula": "HInO", "spin": "singlet", "spins_tried": ["singlet", "triplet"], "starts_relaxed": {"by the learned potential": 14, "by DFT, until clearly higher": 6}, "in_PBE0-D3(BJ)": {"bonds_to_the_centre": [{"ligand": "OH", "count": 1, "distances_Å": {"In–O": 2.022}, "bond_order": 0.86, "relaxed_force_constant_N_per_m": 235, "ligand's_intrinsic_charge_e": -0.54}], "centre's_charge_e": {"intrinsic": 0.55, "Bader": 0.71}, "dipole_moment_D": 1.95, "highest_filled_level_eV": -6.8, "orbital_gap_eV": 5.38, "zero_point_energy_kJ_per_mol": 29.4, "entropy_at_298_K_J_per_mol_K": 256, "strongest_harmonic_infrared_bands_[cm⁻¹,km/mol]": [[456, 91], [547, 93], [3920, 34]], "atoms_Å": "In 0.000 0.000 0.000; O -0.841 1.158 -1.429; H -0.394 1.818 -1.960"}}, {"species": "HMe-amd", "name": "N,N'-dimethylacetamidine", "formula": "C4H10N2", "smiles": "CN=C(C)NC", "spin": "singlet"}], "run_times": ["search over shapes, conformers and spins, with the learned potential OrbMol-v2, 4 runs (3 to 16 atoms): 10 to 89 s each on 4 vCPUs (AMD EPYC).", "PBE0-D3(BJ) relaxations and vibrations, in the DFT code (16 atoms): 181 s on 8 vCPUs (AMD EPYC).", "single points in four functionals, with PBE0's charges and bond orders, in the DFT code, 2 runs (16 to 19 atoms): 93 to 157 s each on 8 vCPUs (AMD EPYC).", "PBE0-D3(BJ) relaxations and vibrations, in the DFT code, 3 runs (3 to 16 atoms): 7 to 111 s each on 4 vCPUs (AMD EPYC).", "single points in four functionals, with PBE0's charges and bond orders, in the DFT code, 3 runs (3 to 16 atoms): 13 to 51 s each on 4 vCPUs (AMD EPYC).", "PBE0 single points without and with spin–orbit coupling, in the DFT code, 4 runs (3 to 16 atoms): 3 to 14 s each on 4 vCPUs (AMD EPYC).", "CCSD(T) in a triple-zeta basis, and MP2 in a quadruple-zeta one, in the DFT code, 3 runs (16 to 19 atoms): 42 to 397 s each on 16 vCPUs (AMD EPYC).", "CCSD(T) in a triple-zeta basis, and MP2 in a quadruple-zeta one, in the DFT code, 2 runs (3 atoms): 3 to 7 s each on 4 vCPUs (AMD EPYC).", "search for the saddle point, with the learned potential OrbMol-v2 (19 atoms): 230 s on 4 vCPUs (AMD EPYC).", "PBE0-D3(BJ) saddle search and vibrations, in the DFT code (19 atoms): 410 s on 8 vCPUs (AMD EPYC).", "PBE0 single points without and with spin–orbit coupling, in the DFT code (19 atoms): 10 s on 8 vCPUs (AMD EPYC)."]}